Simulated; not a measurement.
{"formula": "YCuZnAs2", "space_group": "P3m1", "property": "elastic stiffness", "method": {"name": "r²SCAN, from the stresses under strains of about 1% with the atoms relaxed, at 0 K", "program": "dft", "known_error": "In our tests of r²SCAN on semiconductors and insulators without moments, the bulk modulus was typically 6% from the measured one (167 crystals), and the shear modulus 4%, mostly too high (57)."}, "notes": ["The constants are the independent ones, in Voigt's notation, with x along a and y in the plane of a and b.", "The first three moduli are a polycrystal's, as Hill's means of Reuss's and Voigt's bounds, and they give the sound speeds and the Debye temperature. The hydrostatic bulk modulus is a single crystal's, in the limit of zero pressure. The minimum conductivity is Cahill's estimate of what vibrations alone would carry in the same solid fully disordered, at high temperature, and isn't the crystal's.", "An elastically stable crystal can still have unstable vibrations."], "caution": "Some of these results are doubtful; see the notes after them.", "structure": {"cell": {"a": 4.092, "c": 6.717}, "sites": [["Y", "1a", 0, 0, 0], ["Cu", "1b", "1/3", "2/3", 0.3427], ["Zn", "1c", "2/3", "1/3", 0.6059], ["As", "1b", "1/3", "2/3", 0.731], ["As", "1c", "2/3", "1/3", 0.2377]], "relaxed_in": "r²SCAN", "starting_structure": "a calculated one from the Materials Project"}, "values": {"bulk_modulus_GPa": 86.7, "shear_modulus_GPa": 35.6, "young_modulus_GPa": 94.0, "poisson_ratio": 0.32, "elastically_stable": true, "elastic_constants_GPa": {"C11": 169, "C12": 48.7, "C13": 46.3, "C33": 159, "C44": 16.6, "C14": 4.7}, "density_g_per_cm3": 6.27, "hydrostatic_bulk_modulus_GPa": 86.7, "bulk_modulus_bounds_GPa": [86.7, 86.7], "shear_modulus_bounds_GPa": [28.7, 42.5], "universal_anisotropy_index": 2.4, "bulk_over_shear_modulus": 2.43, "young_moduli_along_x_y_z_GPa": [146, 146, 140], "linear_compressibilities_along_x_y_z_per_TPa": [3.71, 3.71, 4.11], "longitudinal_sound_speed_km_per_s": 4.63, "transverse_sound_speed_km_per_s": 2.38, "mean_sound_speed_km_per_s": 2.67, "debye_temperature_K": 295, "minimum_lattice_thermal_conductivity_W_per_m_K": 0.72}, "ground_state": {"method": "r²SCAN", "program": "dft", "energy_above_hull_meV_per_atom": 9, "magnetic_order": "none"}, "notes_on_the_results": {"notes": ["The crystal is so anisotropic that its polycrystal's shear modulus, and what follows from that, is only a rough guide.", "The remaining notes are on the crystal's structure and ground state.", "In r²SCAN, a gap as narrow as this crystal's is often half the real one, or less."]}, "run_times": {"this_property": ["r²SCAN relaxation in a fixed cell for the elastic constants, 5 runs (5 atoms, 2,890 k-points): from 42 s (3 steps) to 6.5 min (6 steps) on 16 vCPUs, summing to 17 min.", "r²SCAN single point for the elastic constants (5 atoms, 2,890 k-points): 59 s on 4 vCPUs (AMD EPYC).", "Together these used 4.6 vCPU-hours."]}}